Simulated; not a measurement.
{"formula": "CaNi(CO3)2", "space_group": "R-3", "property": "lattice thermal conductivity", "of": {"temperature_K": 300}, "method": {"name": "the phonons' Boltzmann equation with three-phonon, four-phonon and isotope scattering but none by spins, and wave-like tunnelling between branches, on forces from r²SCAN+U", "program": "The DFT code, phono3py 4.13 and FourPhonon 1.3, with our own scripts for the force constants", "known_error": "In our test of r²SCAN near 300 K on 44 crystals that are bonded in three dimensions, it lay typically 13% above single crystals' measured values and 50% above polycrystals', and one in ten was off by a factor of 2. None of those was a metal or a magnet, or held hydrogen."}, "notes": ["The crystal is taken as perfectly ordered, and any mixing of its elements on one kind of site, as in a solid solution, would usually lower the conductivity, and greatly if their masses differ widely.", "The conductivity is a mean over directions, for the perfect lattice as it is at 0 K, whether or not that survives to this temperature.", "The force constants were fitted to the forces in 142 randomly displaced supercells, with Born charges found by perturbation theory with PBEsol+U, on the crystal as relaxed in that, with a U of 6.2 eV on Ni.", "The forces are those of the ferromagnetic state that was calculated, at 0 K. Heat that the spins carry is left out, and so is their scattering of phonons. That scattering would lower the lattice's part, above all where the spins are disordered. In our test at 300 K, MnF₂, MnO and MnTe, and NiO and Fe₂O₃ with a U, came out at 0.7 to 1.4 times their measured conductivities, but Cr₂O₃ at 3.4 times.", "The strongest bonds set the cubic forces' share, which says little of a loosely held atom.", "The carriers' medians are weighted by the heat that each mode carries, and that of the free path needn't be the product of the other two. These medians follow whichever modes still carry the heat, so more scattering can raise them.", "Branches are counted from the lowest at each wavevector.", "The phonons' mesh has 1,089 wavevectors, and a listed mode's share of the heat is that of all its equivalent wavevectors together. The modes nearest Γ also stand for the longer waves that the mesh misses, so their shares, and those of the lowest frequencies, depend on the mesh.", "Tunnelling between branches is in the conductivity, and is left out of the shares of the heat and of the medians.", "The heat capacity and the diffusivity too are the vibrations' alone.", "Wavevectors q are in the reciprocal axes of the conventional cell.", "The remaining notes are on the crystal's structure and ground state.", "In our tests on oxides of divalent Mn or Ni, the gap in r²SCAN with a U was mostly too narrow, by up to 1.8 eV.", "r²SCAN+U can choose the wrong magnetic order, or give one to a crystal that really has none."], "caution": "The crystal's structure or ground state is in some doubt; see the notes after the results.", "values": {"conductivity_W_per_m_K": 6.9, "conductivity_by_axis_W_per_m_K": {"a": 7.3, "b": 7.3, "c": 6.0}, "isotopically_pure_conductivity_W_per_m_K": 6.9, "conductivity_in_100_nm_grains_W_per_m_K": 5.0, "conductivity_by_axis_within_one_100_nm_grain_W_per_m_K": {"a": 5.4, "b": 5.4, "c": 4.1}, "frequency_below_which_heat_is_carried_in_100_nm_grains_cm-1": {"50%": 99, "90%": 218}, "percent_of_heat_by_the_lowest_three_branches_in_100_nm_grains": 72, "lattice_thermal_diffusivity_mm2_per_s": 2.8, "isochoric_heat_capacity_MJ_per_m3_K": 2.45, "heat_carriers": {"median_free_path_nm": 26, "median_speed_km_per_s": 3.6, "median_lifetime_ps": 5.3, "percent_of_heat_capacity_that_carries_half_the_heat": 1.1}, "frequency_below_which_heat_is_carried_cm-1": {"50%": 79, "90%": 198}, "percent_of_heat_by_frequency_cm-1": {"0 to 50": 23, "50 to 75": 23, "75 to 100": 16, "100 to 125": 12, "125 to 150": 7, "150 to 175": 5, "175 to 200": 4, "200 to 225": 3, "225 to 250": 2, "over 250": 4}, "percent_of_heat_by_branch": {"1": 23, "2": 30, "3": 27, "4": 4, "5": 2, "6": 4, "7 to 30": 11}, "modes_that_carry_the_most_heat": [{"branch": 3, "at": "q = (1/11, 0, 0)", "equivalent_wavevectors": 6, "frequency_cm-1": 58, "speed_km_per_s": 7.9, "lifetime_ps": 18, "percent_of_heat": 6.4}, {"branch": 2, "at": "q = (1/11, 0, 0)", "equivalent_wavevectors": 6, "frequency_cm-1": 33, "speed_km_per_s": 5.0, "lifetime_ps": 32, "percent_of_heat": 4.7}, {"branch": 3, "at": "q = (0, 0, 1/3)", "equivalent_wavevectors": 2, "frequency_cm-1": 41, "speed_km_per_s": 5.8, "lifetime_ps": 56, "percent_of_heat": 3.9}, {"branch": 2, "at": "q = (1/11, 0, 1/3)", "equivalent_wavevectors": 6, "frequency_cm-1": 34, "speed_km_per_s": 3.6, "lifetime_ps": 48, "percent_of_heat": 3.2}, {"branch": 3, "at": "q = (0, 1/11, 1/3)", "equivalent_wavevectors": 6, "frequency_cm-1": 66, "speed_km_per_s": 6.7, "lifetime_ps": 13, "percent_of_heat": 2.9}, {"branch": 1, "at": "q = (0, 1/11, 1/3)", "equivalent_wavevectors": 6, "frequency_cm-1": 37, "speed_km_per_s": 3.9, "lifetime_ps": 27, "percent_of_heat": 2.1}, {"branch": 3, "at": "q = (1/11, 0, 1/3)", "equivalent_wavevectors": 6, "frequency_cm-1": 75, "speed_km_per_s": 7.3, "lifetime_ps": 6.4, "percent_of_heat": 1.8}, {"branch": 1, "at": "q = (1/11, 0, 1/3)", "equivalent_wavevectors": 6, "frequency_cm-1": 31, "speed_km_per_s": 3.6, "lifetime_ps": 26, "percent_of_heat": 1.7}], "heat_capacity_weighted_anharmonic_linewidth_percent_of_frequency": 1.7, "cubic_forces_at_classical_thermal_displacements_percent_of_harmonic": 13, "four_phonon_percent_of_heat_carrying_phonons_scattering": 10, "tunnelling_percent_of_conductivity": 5}, "structure": {"cell": {"a": 4.787, "c": 15.904}, "sites": [["Ca", "3a", 0, 0, 0], ["Ni", "3b", 0, 0, 0.5], ["C", "6c", 0, 0, 0.2412], ["O", "18f", 0.0294, 0.282, 0.2428]], "relaxed_in": "r²SCAN+U (U = 2.4 eV on Ni)", "starting_structure": "a calculated one from the Alexandria database"}, "ground_state": {"method": "r²SCAN+U", "program": "dft", "energy_above_hull_meV_per_atom": 3, "magnetic_order": "ferromagnetic", "kind_of_order_is_decided_in_this_method": false}, "notes_on_the_results": {"notes": ["The conductivity would be 12% higher without four-phonon scattering, and unchanged in the relaxation-time approximation.", "Our own correction for the longest sound waves, which phono3py's mesh samples poorly, gives 12% of the conductivity.", "The grains' walls are taken to scatter every phonon. The conductivity in grains includes 0.35 W/(m K) of tunnelling, which was calculated again with the walls' scattering added to the modes' widths. The values by axis within one grain include tunnelling.", "Tunnelling isn't calculated again for the mean values without four-phonon scattering and with one isotope of each element, but is held at 0.35 W/(m K).", "By the fitted force constants, the lowest optical mode at Γ is 151 cm⁻¹, with 59% of its kinetic energy on O and 36% on Ca; and the lowest mode of the waves that double the cell, at q = (0, 1/2, 1), is 84 cm⁻¹, moving the atoms mostly perpendicular to c, with 35% of its kinetic energy on O, 31% on Ni and 29% on Ca. A mode can be low because its atoms are heavy, so these shares needn't show which atom is held most loosely.", "A separate calculation of its harmonic spectrum, by frozen waves, found no imaginary mode at its own wavevectors.", "The remaining notes are on the crystal's structure and ground state.", "The magnetic order is undecided, since the lowest states are too close to rank with confidence.", "The gap depends on the order: in r²SCAN+U and on the same k-points, another state, with opposed spins and no net moment, has a gap that is 0.10 eV wider."]}, "run_times": {"this_property": ["Drawing of randomly displaced supercells: 2 s on 4 vCPUs (AMD EPYC).", "r²SCAN+U single point, 116 runs (spin-polarised): from 10 s (30 atoms, 12 k-points) to 89 s (50 atoms, 12 k-points) on 4 vCPUs, summing to 50 min.", "r²SCAN+U single point, 6 runs (50 atoms, 12 k-points, spin-polarised): 3 s each on one H100 GPU, summing to 20 s.", "r²SCAN+U single point, 24 runs (spin-polarised): from 8 s (50 atoms, 6 k-points) to 38 s (50 atoms, 12 k-points) on 16 vCPUs, summing to 6.4 min.", "PBEsol+U single point, 2 runs (10 atoms, spin-polarised): 8 s (98 k-points) and 17 s (432 k-points) on 4 vCPUs.", "PBEsol+U relaxation (10 atoms, 98 k-points, spin-polarised, 6 steps): 5 s on 16 vCPUs (AMD EPYC).", "PBEsol+U single point with band energies, 3 runs (10 atoms, 432 k-points, spin-polarised): from 11 s (bands at 75 k-points) to 34 s (bands at 141 k-points) on 4 vCPUs (Intel Xeon), summing to 59 s.", "PBEsol+U DFPT permittivity and Born charges with their ground state (10 atoms, 98 k-points, spin-polarised): 2.9 min on 4 vCPUs (Intel Xeon Platinum 8259CL).", "phono3py and FourPhonon, phonon Boltzmann transport with three-phonon scattering and randomly sampled four-phonon processes, after a fit of force constants to given forces (10 atoms, 1,089 three-phonon q-points): 4.0 min on 16 vCPUs (AMD EPYC).", "Together these used 6.4 vCPU-hours and 20 s of an H100."]}}